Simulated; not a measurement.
{"material": "amorphous SiO₂/largely crystalline HfO₂ with an oxide layer of 75% Ba and 25% Tb", "family": "dipole layers between amorphous silica and largely crystalline hafnia", "design": {"dopant": "Tb", "codopant": "Ba", "share": 75}, "added_cations_1e14_per_cm2": {"Ba": 5.44, "Tb": 1.81}, "method": "Learned potentials made this structure. NEP89 quenched the two films, and PET-MAD relaxed them, and then, with every mass set to 25 u, melted the middle of the stack at 5000 K, held it at 3200 K for 4.5 ps, cooled it to 1400 K in 9 ps and then to 100 K, and relaxed it. r²SCAN in our DFT code at 500 eV (PAW, Γ point, dipole correction) then relaxed it for up to 12 steps, towards 0.12 eV/Å. Atoms tagged 0 stayed where the potentials put them, and those tagged 2 moved as one body. The undoped stacks' and crystalline oxides' values were calculated beforehand in our DFT code, with the same PAW files. A threshold shift is the vacuum step of a blank, which is the same stack with a layer of HfO₂, less this stack's. The learned potential is poor for open 4f shells, so it melted Y in place of Tb, and only the DFT relaxation tells the two apart. There Tb is trivalent, with its 4f electrons held in the core, so their levels are left out of the gap.", "check_against_measurements": "This method missed its check: for six elements, differences between mean shifts were 0.32 V off, where 0.25 was allowed and predicting no change gives 0.44. That supports a large change's direction, and not its size. The other quantities are unchecked. No measured shift was compared for Ba. No measured shift was compared for Tb.", "limits": "There is no silicon channel, gate metal or fixed charge, and the layer was put at the interface by hand. The potentials have no explicit long-range electrostatics. PET-MAD's energies favour large dipoles more than r²SCAN's do, so it probably exaggerates differences between layers. The slab's free faces can set its gap. The melt's height is fixed by an assumed volume for each oxide, which the added thickness mostly repeats.", "note": "This is one small glass. Its step scatters from glass to glass by 0.6 to 1.2 V, depending on the layer, so only the mean of many is a prediction. A state's shares are as our DFT code divides it among the atoms, and another division would give other shares.", "caution": "Some of these results are doubtful; see the notes after them.", "zero_of_the_shifts": "The blank only adds HfO₂ to HfO₂, which should shift nothing, yet its vacuum step lies 0.26 ± 0.05 V from that of the stack with no layer, for an unknown cause. So the zero of these shifts is unsure by about that much, and those from the blank were mostly more negative than the measured ones.", "threshold_shift_of_all_cells_V": {"mean": -1.059, "standard_error": 0.084, "cells": 127, "mean_from_the_stack_with_no_layer": -0.798}, "r2SCAN": {"vacuum_step_hafnia_less_silica_eV": -1.429, "slab_gap_eV": 3.679, "highest_filled_state_shares": {"O": 0.95, "Si": 0.03, "Hf": 0.0, "Ba": 0.01, "Tb": 0.0}, "lowest_empty_state_shares": {"O": 0.52, "Si": 0.02, "Hf": 0.33, "Ba": 0.11, "Tb": 0.02}, "threshold_shift_V": 0.2, "largest_force_left_eV_per_angstrom": 0.671, "dopants": {"Ba": {"effective_coordination_number": 6.33, "oxygen_bond_angstrom": 2.764, "share_of_its_oxygens_on_Si": 0.65, "share_of_its_oxygens_on_Hf": 0.55}, "Tb": {"effective_coordination_number": 5.22, "oxygen_bond_angstrom": 2.261, "share_of_its_oxygens_on_Si": 0.75, "share_of_its_oxygens_on_Hf": 0.33}}, "Si_O_Si_bridges": 39, "oxygens_on_one_Si": 18, "O_O_bonds": 0}, "structure_from_the_learned_potentials": {"cell_angstrom": [10.5, 10.5, 29.0], "elements": "O Si O O Si Si O O O O O Si O Si O Si O O Si O O O O Si Si O Si O Si O Si O O O Si Si O O Si O O O Si O Si O Si Si Si O O O Si Si O O O Si O O O O O O O Si O O O O O O O O O Hf Hf O O O O O O O O Hf O O O O O O O Hf O O O O O O Hf Hf O O O O Hf O Hf Hf O O O Hf Hf O O O O Hf O O O Hf O Hf O O O Hf Hf Hf O Hf O Hf O Hf Hf Hf Hf O O Hf Ba O Ba Tb O Ba O Ba O O O Ba O Tb O O Ba", "tags": "10000011001001100010110110111100101010111001000100110000111000100000101021221112222212211222121221111221111112211112122111212222222222111122111111111111111111111", "positions_angstrom": [[8.706, 9.307, 9.484], [5.124, 1.172, 6.103], [5.323, 3.706, 8.441], [8.865, 1.651, 5.806], [7.66, 2.62, 6.325], [10.136, 1.412, 6.776], [3.097, 0.466, 10.494], [0.807, 6.073, 15.857], [8.237, 4.099, 6.073], [4.528, 6.225, 8.447], [9.387, 5.352, 12.231], [8.641, 9.618, 7.933], [7.549, 8.554, 5.082], [1.17, 10.178, 13.72], [0.469, 8.838, 13.079], [0.167, 6.698, 8.467], [8.772, 8.165, 7.231], [3.753, 8.69, 8.908], [2.632, 9.847, 9.301], [9.89, 0.076, 7.655], [9.898, 4.067, 10.019], [2.712, 10.0, 14.183], [0.75, 8.021, 7.671], [5.397, 6.849, 16.425], [0.861, 7.444, 16.723], [2.434, 0.303, 7.967], [6.556, 8.701, 11.195], [7.83, 7.817, 11.729], [1.976, 1.453, 11.188], [3.189, 4.247, 9.707], [5.025, 7.752, 8.492], [9.002, 6.321, 5.263], [6.233, 2.014, 10.202], [10.246, 2.674, 7.805], [7.544, 1.356, 11.004], [6.013, 2.256, 8.638], [7.054, 10.305, 11.176], [3.163, 4.462, 7.044], [10.076, 2.553, 9.453], [2.83, 2.727, 11.778], [1.152, 0.801, 12.437], [3.552, 1.296, 5.723], [1.809, 5.321, 6.742], [0.941, 6.811, 18.266], [9.44, 5.14, 6.291], [1.423, 5.681, 8.295], [2.34, 0.419, 6.357], [10.435, 5.214, 11.052], [8.935, 7.883, 5.623], [7.305, 10.165, 7.209], [1.334, 9.223, 10.001], [5.256, 8.647, 12.117], [4.047, 4.688, 8.436], [1.264, 8.144, 6.122], [5.156, 1.198, 7.741], [0.493, 4.634, 6.021], [6.145, 7.927, 9.702], [2.978, 4.32, 11.312], [8.884, 1.617, 10.088], [9.471, 5.82, 7.769], [0.996, 1.225, 5.952], [10.416, 8.448, 5.218], [4.165, 5.119, 11.999], [2.024, 6.709, 5.875], [6.22, 2.295, 5.613], [6.49, 9.203, 6.16], [7.465, 2.416, 7.929], [5.609, 8.139, 7.016], [10.36, 6.671, 10.102], [2.268, 9.375, 5.835], [0.945, 1.964, 10.066], [5.518, 10.246, 5.426], [4.491, 4.992, 23.868], [9.774, 4.899, 18.005], [6.976, 10.241, 22.101], [8.45, 3.241, 23.488], [9.834, 6.761, 19.752], [5.476, 4.934, 20.267], [3.002, 9.813, 18.76], [1.726, 3.238, 22.102], [4.493, 8.49, 23.865], [6.973, 3.242, 22.105], [9.698, 3.25, 21.9], [4.494, 1.491, 23.865], [2.143, 8.331, 16.409], [5.861, 4.992, 22.395], [4.451, 10.243, 21.908], [8.194, 9.711, 18.022], [7.967, 6.451, 18.926], [1.726, 6.738, 22.104], [2.051, 1.486, 23.915], [9.746, 1.493, 23.854], [0.626, 2.792, 18.141], [0.612, 4.988, 22.387], [3.038, 4.3, 18.556], [7.305, 8.492, 23.916], [2.05, 4.986, 23.917], [4.893, 7.962, 15.342], [0.28, 10.425, 18.112], [5.83, 1.575, 20.176], [9.607, 10.27, 16.585], [0.615, 8.487, 22.385], [4.447, 6.743, 21.91], [3.284, 1.648, 19.947], [8.524, 1.297, 19.642], [8.28, 1.307, 16.508], [4.074, 3.211, 16.336], [2.198, 3.799, 15.916], [6.938, 8.218, 18.696], [0.616, 1.487, 22.384], [7.306, 1.49, 23.915], [5.024, 7.597, 17.854], [4.908, 5.31, 16.251], [7.08, 1.451, 18.206], [1.89, 1.175, 18.63], [2.051, 8.489, 23.916], [5.661, 10.38, 18.04], [6.975, 6.741, 22.106], [1.728, 10.239, 22.099], [7.895, 4.992, 17.416], [5.632, 8.673, 20.208], [9.955, 8.26, 16.407], [9.744, 4.994, 23.861], [4.557, 3.345, 19.677], [9.746, 8.49, 23.856], [8.452, 6.739, 23.489], [4.446, 3.246, 21.91], [9.698, 6.742, 21.9], [7.304, 4.991, 23.918], [3.196, 3.237, 23.494], [8.452, 10.24, 23.486], [5.863, 1.49, 22.394], [9.702, 10.242, 21.9], [3.198, 10.237, 23.492], [4.853, 2.229, 14.928], [1.297, 4.626, 17.419], [0.449, 1.433, 20.277], [9.726, 3.125, 19.614], [3.198, 6.737, 23.494], [5.864, 8.492, 22.393], [4.584, 10.454, 19.803], [3.07, 1.399, 17.031], [0.444, 8.459, 20.273], [9.576, 10.065, 19.836], [3.302, 7.335, 13.504], [1.478, 5.015, 11.54], [6.801, 5.398, 11.075], [3.759, 9.689, 16.596], [8.331, 4.62, 15.567], [8.918, 6.825, 14.436], [7.882, 3.372, 18.632], [3.334, 6.894, 19.632], [7.051, 6.888, 16.61], [8.42, 8.458, 20.153], [0.184, 4.955, 20.309], [4.829, 0.853, 12.932], [5.459, 2.828, 17.875], [10.014, 8.763, 11.037], [0.12, 0.278, 14.861], [7.591, 2.086, 12.404], [9.18, 2.679, 14.329]]}, "structure_after_r2SCAN": {"cell_angstrom": [10.5, 10.5, 29.0], "elements": "O Si O O Si Si O O O O O Si O Si O Si O O Si O O O O Si Si O Si O Si O Si O O O Si Si O O Si O O O Si O Si O Si Si Si O O O Si Si O O O Si O O O O O O O Si O O O O O O O O O Hf Hf O O O O O O O O Hf O O O O O O O Hf O O O O O O Hf Hf O O O O Hf O Hf Hf O O O Hf Hf O O O O Hf O O O Hf O Hf O O O Hf Hf Hf O Hf O Hf O Hf Hf Hf Hf O O Hf Ba O Ba Tb O Ba O Ba O O O Ba O Tb O O Ba", "tags": "10000011001001100010110110111100101010111001000100110000111000100000101021221112222212211222121221111221111112211112122111212222222222111122111111111111111111111", "positions_angstrom": [[8.663, 9.346, 9.473], [5.124, 1.172, 6.103], [5.323, 3.706, 8.441], [8.865, 1.651, 5.806], [7.66, 2.62, 6.325], [10.136, 1.412, 6.776], [3.117, 0.469, 10.448], [0.9, 6.569, 15.226], [8.237, 4.099, 6.073], [4.528, 6.225, 8.447], [9.406, 5.314, 12.305], [8.641, 9.618, 7.933], [7.549, 8.554, 5.082], [1.141, 10.384, 13.49], [0.538, 8.937, 13.058], [0.167, 6.698, 8.467], [8.772, 8.165, 7.231], [3.753, 8.69, 8.908], [2.65, 9.83, 9.27], [9.89, 0.076, 7.655], [9.798, 4.081, 9.995], [2.691, 10.414, 13.919], [0.75, 8.021, 7.671], [5.286, 7.403, 15.826], [0.798, 7.846, 16.218], [2.434, 0.303, 7.967], [6.624, 8.659, 11.083], [7.898, 7.87, 11.728], [1.977, 1.494, 11.037], [3.224, 4.278, 9.749], [5.025, 7.752, 8.492], [9.002, 6.321, 5.263], [6.276, 1.977, 10.199], [10.246, 2.674, 7.805], [7.634, 1.387, 10.993], [6.013, 2.256, 8.638], [7.204, 10.335, 11.249], [3.163, 4.462, 7.044], [10.086, 2.599, 9.425], [2.787, 2.708, 11.763], [0.972, 0.815, 12.116], [3.552, 1.296, 5.723], [1.809, 5.321, 6.742], [0.82, 7.078, 17.702], [9.44, 5.14, 6.291], [1.423, 5.681, 8.295], [2.34, 0.419, 6.357], [10.303, 5.241, 11.001], [8.935, 7.883, 5.623], [7.305, 10.165, 7.209], [1.357, 9.207, 9.967], [5.287, 8.695, 11.957], [4.047, 4.688, 8.436], [1.264, 8.144, 6.122], [5.156, 1.198, 7.741], [0.493, 4.634, 6.021], [6.197, 8.056, 9.592], [2.833, 4.316, 11.319], [8.975, 1.59, 10.072], [9.471, 5.82, 7.769], [0.996, 1.225, 5.952], [10.416, 8.448, 5.218], [3.842, 5.164, 12.191], [2.024, 6.709, 5.875], [6.22, 2.295, 5.613], [6.49, 9.203, 6.16], [7.465, 2.416, 7.929], [5.609, 8.139, 7.016], [10.335, 6.704, 10.095], [2.268, 9.375, 5.835], [1.036, 2.093, 9.903], [5.518, 10.246, 5.426], [4.456, 5.398, 23.267], [9.648, 5.186, 16.761], [6.94, 10.647, 21.499], [8.415, 3.647, 22.886], [9.774, 7.199, 19.212], [5.427, 5.369, 19.657], [2.903, 10.28, 18.23], [1.69, 3.644, 21.5], [4.458, 8.896, 23.263], [6.937, 3.648, 21.504], [9.662, 3.656, 21.299], [4.458, 1.897, 23.264], [2.094, 8.738, 16.053], [5.825, 5.398, 21.794], [4.415, 10.649, 21.306], [7.952, 10.084, 17.446], [8.001, 6.722, 18.333], [1.69, 7.144, 21.502], [2.016, 1.892, 23.314], [9.71, 1.899, 23.252], [0.571, 3.223, 17.614], [0.577, 5.394, 21.785], [3.001, 4.742, 17.911], [7.27, 8.898, 23.315], [2.015, 5.392, 23.315], [4.895, 8.632, 14.84], [0.156, 10.874, 17.557], [5.778, 2.027, 19.559], [9.425, 10.629, 16.099], [0.58, 8.893, 21.783], [4.412, 7.149, 21.308], [3.238, 2.116, 19.322], [8.436, 1.64, 19.106], [8.244, 1.767, 16.028], [3.962, 3.648, 15.675], [2.048, 4.198, 15.261], [6.903, 8.459, 18.114], [0.58, 1.893, 21.782], [7.271, 1.896, 23.314], [4.925, 8.061, 17.303], [4.6, 5.992, 15.416], [6.998, 1.886, 17.661], [1.83, 1.606, 18.044], [2.016, 8.895, 23.314], [5.458, 11.009, 17.391], [6.939, 7.147, 21.504], [1.693, 10.645, 21.497], [7.731, 5.267, 16.771], [5.612, 9.109, 19.586], [9.871, 8.622, 16.033], [9.708, 5.399, 23.26], [4.518, 3.802, 19.023], [9.71, 8.896, 23.255], [8.416, 7.145, 22.887], [4.41, 3.652, 21.309], [9.663, 7.148, 21.298], [7.268, 5.397, 23.317], [3.161, 3.643, 22.893], [8.416, 10.646, 22.884], [5.827, 1.896, 21.792], [9.666, 10.648, 21.298], [3.162, 10.643, 22.89], [4.812, 2.876, 14.192], [1.202, 5.035, 16.803], [0.398, 1.794, 19.698], [9.671, 3.433, 19.108], [3.162, 7.143, 22.893], [5.828, 8.898, 21.792], [4.532, 10.892, 19.196], [3.012, 1.903, 16.43], [0.426, 8.877, 19.672], [9.515, 10.45, 19.273], [3.041, 7.366, 13.406], [1.337, 4.958, 11.465], [6.328, 4.535, 12.74], [3.702, 10.15, 16.048], [7.728, 4.879, 14.851], [8.865, 7.176, 14.046], [7.896, 3.763, 18.152], [3.232, 7.352, 19.038], [6.919, 7.281, 16.136], [8.394, 8.808, 19.536], [0.026, 5.316, 19.6], [4.928, 0.692, 12.672], [5.496, 3.455, 17.188], [10.004, 8.877, 10.993], [0.082, 0.608, 14.512], [7.728, 2.194, 12.358], [9.646, 3.213, 14.044]]}, "notes_on_the_results": {"known_limit": "Where our DFT code holds a lanthanide's 4f shell in the core, it uses pslibrary's PAW files with an added f projector. That projector was set by agreement with VASP, so a repeat in VASP isn't wholly independent. "}, "run_times": ["melt and quench of 2 cells with the learned potential PET-MAD, 64 runs (161 atoms): 2,252 to 5,806 s each on 4 vCPUs (AMD EPYC, Intel Xeon).", "r²SCAN relaxation in our DFT code, 127 runs (161 atoms): 147 to 1,047 s each on 16 vCPUs (AMD EPYC, Intel Xeon).", "HSE06 single point in our DFT code, 4 runs (161 atoms): 501 to 868 s each on 16 vCPUs (AMD EPYC, Intel Xeon)."]}